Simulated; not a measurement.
{"subject": "anatase TiO₂ with Si on 3.12% of the Ti sites (9.1×10²⁰ cm⁻³)", "series": ["Dopants on 3.12% of the Ti sites of anatase TiO₂ (9.1×10²⁰ cm⁻³)", "Si on Ti in anatase TiO₂"], "host": {"name": "anatase TiO₂", "space_group": "I4_1/amd", "conventional_vectors_ang": {"a": [3.778, 0.0, 0.0], "b": [0.0, 3.778, 0.0], "c": [0.0, 0.0, 9.58]}, "about": "Its lattice was relaxed beforehand in our DFT code, with r²SCAN.", "conduction_edge_at": "Γ", "valence_edge_at": "0.86 of the way from Γ to X"}, "cell": {"about": "One neutral dopant in a periodic cell with the undoped lattice, so the dopants form an ordered array, all of them substitutional, with no pairs, clusters or compensating defects. It doesn't show whether so much can be dissolved, or how much of it would be active in a real sample. In particular, one neutral dopant can't form a negative DX centre by taking another's electron.", "formula": "Ti31O64Si", "nearest_dopants_apart_ang": 10.7, "vectors_ang": [[-7.555, -7.555, 0.0], [7.555, -7.555, 0.0], [0.0, -7.555, 9.58]]}, "structure": {"method": "r²SCAN in VASP 6.6.1 (our patched build), on a k-mesh of 3×3×3, through Γ, with our own optimiser. PBEsol first relaxed 6 starts with no symmetry in a cell of 96 atoms: the dopant on its site, with its neighbours moved out or in, with a bond broken in either of two ways, and shaken. r²SCAN then relaxed the lowest few there, each with the symmetry that it nearly had, and the best once more with no symmetry and a bond stretched. A form with less symmetry is taken only if it's lower by about 0.03 eV. In r²SCAN, a dopant whose valence differs from the replaced atom's began with a moment, and unless one is given lost it, or was lower without it. A hybrid's own relaxation, which wasn't run, might trap a carrier that this leaves free.", "site": "Ti site, beside 6 O", "point_group": "-42m", "keeps_the_site's_symmetry": true, "dopant's_move_ang": 0.0, "bonds_ang": ["O 1.778", "O 1.778", "O 1.817", "O 1.817", "O 1.817", "O 1.817"], "the_replaced_atom's_bonds_ang": ["O 1.932", "O 1.932", "O 1.932", "O 1.932", "O 1.988", "O 1.988"], "atoms_near_the_dopant_ang": ["Si 0.000 0.000 0.000", "O 0.000 0.000 -1.778", "O 0.000 0.000 1.778", "O 0.000 -1.792 -0.297", "O 1.792 0.000 0.297", "O -1.792 0.000 0.297", "O 0.000 1.793 -0.297", "Ti -1.857 0.000 2.371", "Ti 0.000 1.857 -2.371", "Ti 0.000 -1.857 -2.371", "Ti 1.857 0.000 2.371", "Ti 0.000 -3.680 0.025", "Ti -3.680 0.000 -0.025", "Ti 3.680 0.000 -0.025", "Ti 0.000 3.680 0.025", "O 1.862 -1.889 2.798", "O 1.889 -1.862 -2.798", "O -1.862 1.889 2.798", "O -1.889 1.862 -2.798", "O -1.890 -1.862 -2.798", "O -1.862 -1.889 2.798", "O 1.889 1.862 -2.798", "O 1.862 1.890 2.798", "O -3.710 0.000 1.936", "O 0.000 3.710 -1.936", "O 3.710 0.000 1.936", "O 0.000 -3.710 -1.936"]}, "lattice_strain": {"method": "r²SCAN in VASP 6.6.1 (our patched build): the doped cell's stress, less the undoped cell's and corrected for the plane waves' cutoff and the forces left on its atoms, over the host's stiffness. This is the strain that would free the cell, to first order, averaged over the dopant's orientations. It includes the free carriers' own effect. The bands below are at the undoped lattice, and the gap's further change is the undoped host's under this strain, in r²SCAN.", "known_error": "Against measured lattices, for 17 dopants in Si, Ge, diamond, GaAs, GaSb and two oxides, the median error in the strain over the dopants' density was 0.25 Å³, or 9%, with every sign right, which passed our check. In those oxides, Nb's in SrTiO₃ was 1% too large, and Sn's in In₂O₃ 37% too small. It has no layered host.", "mean_linear_strain_percent": -0.264, "by_axis_percent": {"across c": -0.256, "along c": -0.281}, "linear_strain_over_the_dopants'_density_ang3": -2.89, "gap's_further_change_eV": 0.009}, "bands": {"method": "Each method is a self-consistent run in VASP 6.6.1 (our patched build) on the structure above, with a Gaussian smearing of 0.08 eV and no spin–orbit coupling. Our own script unfolds its orbitals by projecting them on the host's Bloch states. A doped cell's band edge is where most of the weight of the host's edge state has gone, so the dopant's own states may lie in the gap beyond it. Where the dopant splits degenerate states, an edge or valley is the mean of those that fold onto one k-point of the cell. Changes are from the same cell with no dopant, and an edge's own shift is against the mean potential at the cores of the host's atoms beyond the dopant's neighbours. A share on an atom is that of the weight within all the atoms' spheres. Carriers count as free where over half of their orbital (or 35%, if that gives a whole number of them) lies on the host's few states nearest the edge, or nearly all on its nearest dozen, and the edge itself holds some. Two filled orbitals that share one such state evenly count as one. The plane waves reach 430 eV, with the PAW files O_GW, Si_GW and Ti_sv. The array folds host states near the conduction edge onto each other, and the dopant's self-consistent potential mixes them. The scattering potential is the root-mean-square matrix element between those that first become nearly level, about 0.12 eV from the edge and 0.66 Å⁻¹ apart, times the cell's volume. Where a second band is nearly level at the same wavevector, the mean includes the element with it too, which may be zero by symmetry. In the Born approximation the rate of scattering between them goes as its square. It isn't a mobility, and says nothing of scattering between other states. It's left out where the dopant mixes them strongly with further levels.", "known_error": "For 11 isovalent dopants in tetrahedral hosts and In₂O₃, HSE06's change of gap, with the lattice free, always had the measured sign, and a median error of 0.02 eV, or 18% (15 to 34% in the meta-GGAs). It missed our check on the differences between one host's dopants. In our tests on F in ZnO and Al in Si, a cutoff of 620 eV with finer grids moved the meta-GGAs' change of gap, Fermi level and mass by at most 1%. For Al in 54 atoms of Si, a finer k-mesh moved HSE06's by 3%, 1% and under 1%. The array's shape matters. For 147 dopants in two shapes of cell, scaled to one concentration, r²SCAN's change of gap differed by a median of 0.012 eV (28% of it), and for one in ten by over 0.04 eV, or more than its own size.", "r²SCAN, a meta-GGA": {"k_mesh": "4×4×4, shifted off Γ", "spin": "It was run without spin.", "outcome": "It gives no free carriers.", "undoped_gap_eV": 2.548, "gap_change_eV": 0.017, "conduction_edge": {"shift_eV": 0.041, "weight_kept_percent": 95, "on_the_dopant_percent": 0.0}, "valence_edge": {"shift_eV": 0.024, "weight_kept_percent": 98, "on_the_dopant_percent": 0.0, "split_between": [{"shift_eV": -0.051, "weight_percent": 45}, {"shift_eV": 0.102, "weight_percent": 50}]}, "gap_between_the_cell's_filled_and_empty_bands_at_the_k_points_run_eV": 2.466, "conduction_band_at_the_level_that_one_electron_for_each_dopant_would_reach": {"slope_over_the_undoped_band's": 0.96, "at_each_pair_of_k_points": [0.96, 0.95, 0.97, 0.97], "with_only_the_seven_nearest_put_down_to_the_array": 0.96, "with_the_array's_own_slowing": 0.93, "weight_kept_percent": 92, "on_the_dopant_percent": 0.0, "on_the_replaced_atom_when_undoped_percent": 3.0}, "scattering_potential_for_electrons_eV_ang3": 38.0, "notes": ["The cell's own gap is narrower than that between these edges, since other states lie between them."]}, "TASK, a meta-GGA made for band gaps": {"k_mesh": "4×4×4, shifted off Γ", "spin": "It was run without spin.", "outcome": "It gives no free carriers.", "undoped_gap_eV": 2.99, "gap_change_eV": 0.02, "conduction_edge": {"shift_eV": 0.046, "weight_kept_percent": 95, "on_the_dopant_percent": 0.0}, "valence_edge": {"shift_eV": 0.025, "weight_kept_percent": 97, "on_the_dopant_percent": 0.0, "split_between": [{"shift_eV": -0.049, "weight_percent": 49}, {"shift_eV": 0.121, "weight_percent": 45}]}, "gap_between_the_cell's_filled_and_empty_bands_at_the_k_points_run_eV": 2.891, "conduction_band_at_the_level_that_one_electron_for_each_dopant_would_reach": {"slope_over_the_undoped_band's": 0.97, "at_each_pair_of_k_points": [0.96, 0.95, 0.97, 0.97], "with_only_the_seven_nearest_put_down_to_the_array": 0.96, "with_the_array's_own_slowing": 0.93, "weight_kept_percent": 91, "on_the_dopant_percent": 0.0, "on_the_replaced_atom_when_undoped_percent": 3.0}, "scattering_potential_for_electrons_eV_ang3": 41.0, "notes": ["The cell's own gap is narrower than that between these edges, since other states lie between them."]}, "LAK, a meta-GGA made for gaps and bonding": {"k_mesh": "4×4×4, shifted off Γ", "spin": "It was run without spin.", "outcome": "It gives no free carriers.", "undoped_gap_eV": 2.745, "gap_change_eV": 0.011, "conduction_edge": {"shift_eV": 0.036, "weight_kept_percent": 95, "on_the_dopant_percent": 0.0}, "valence_edge": {"shift_eV": 0.025, "weight_kept_percent": 98, "on_the_dopant_percent": 0.0, "split_between": [{"shift_eV": -0.049, "weight_percent": 47}, {"shift_eV": 0.109, "weight_percent": 48}]}, "gap_between_the_cell's_filled_and_empty_bands_at_the_k_points_run_eV": 2.65, "conduction_band_at_the_level_that_one_electron_for_each_dopant_would_reach": {"slope_over_the_undoped_band's": 0.96, "at_each_pair_of_k_points": [0.96, 0.95, 0.97, 0.97], "with_only_the_seven_nearest_put_down_to_the_array": 0.95, "with_the_array's_own_slowing": 0.93, "weight_kept_percent": 92, "on_the_dopant_percent": 0.0, "on_the_replaced_atom_when_undoped_percent": 3.0}, "scattering_potential_for_electrons_eV_ang3": 37.0, "notes": ["The cell's own gap is narrower than that between these edges, since other states lie between them."]}, "no_result": {"HSE06": "It wasn't run in this cell."}, "agreement": "The methods agree on the number of free carriers. At the undoped lattice the gap widens in r²SCAN, TASK and LAK."}, "run_times": ["PBEsol relaxation of a doped cell in VASP, 6 runs (96 atoms): 1,016 to 2,482 s each on 8 vCPUs (AMD EPYC).", "r²SCAN relaxation of a doped cell in VASP, 2 runs (96 atoms): 804 to 4,452 s each on 32 vCPUs (AMD EPYC, Intel Xeon).", "r²SCAN stress of the doped cell in VASP (96 atoms): 3,125 s on 32 vCPUs (AMD EPYC).", "r²SCAN stress of the undoped cell in VASP (96 atoms): 2,787 s on 32 vCPUs (AMD EPYC).", "r²SCAN bands of the doped cell in VASP (96 atoms): 1,518 s on 32 vCPUs (AMD EPYC).", "r²SCAN bands of the undoped cell in VASP (96 atoms): 1,508 s on 32 vCPUs (AMD EPYC).", "TASK bands of the doped cell in VASP (96 atoms): 3,359 s on 32 vCPUs (Intel Xeon).", "TASK bands of the undoped cell in VASP (96 atoms): 3,319 s on 32 vCPUs (AMD EPYC).", "LAK bands of the doped cell in VASP (96 atoms): 1,298 s on 32 vCPUs (AMD EPYC).", "LAK bands of the undoped cell in VASP (96 atoms): 1,827 s on 32 vCPUs (AMD EPYC)."]}